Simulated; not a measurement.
{"formula": "HfNi5P4", "space_group": "Immm", "property": "plasma frequency and Fermi velocity", "method": {"name": "r²SCAN", "program": "The DFT code and BoltzTraP2 26.3.1", "known_error": "In our tests on 28 metals, its plasma frequencies missed the measured ones by 13% in the median and were mostly too high, most of all in the magnets Fe and FeSn, at 1.7 and 2.6 times the measured."}, "notes": ["BoltzTraP2 interpolated the bands from 1776 irreducible k-points. The sums over the Fermi surface are at 300 K, without spin–orbit coupling. The plasma frequency is Drude's, unscreened. All electrons are taken to have one mean free path λ, which isn't calculated. Correlations that make electrons heavier are left out."], "structure": {"cell": {"a": 3.592, "b": 6.38, "c": 11.706}, "sites": [["Hf", "2a", 0, 0, 0], ["Ni", "2d", 0.5, 0, 0.5], ["Ni", "8l", 0, 0.3069, 0.3209], ["P", "4h", 0, 0.1953, 0.5], ["P", "4i", 0, 0, 0.234]], "relaxed_in": "r²SCAN", "starting_structure": "a calculated one from the Alexandria database"}, "values": {"plasma_frequency_eV": 3.86, "rms_fermi_velocity_1e5_m_per_s": 3.93, "resistivity_times_mean_free_path_1e-16_ohm_m2": 13.9, "lowest_plasma_frequency_eV": 2.75, "highest_plasma_frequency_eV": 4.33, "resistivity_times_mean_free_path_along_best_axis_1e-16_ohm_m2": 11.0, "resistivity_times_mean_free_path_along_worst_axis_1e-16_ohm_m2": 25.7}, "ground_state": {"method": "r²SCAN", "program": "dft", "energy_above_hull_meV_per_atom": 75, "magnetic_order": "none"}, "notes_on_the_results": {"notes": ["The plasma frequency is 4.33 eV along c, 4.28 along a and 2.75 along b, with a root mean square of 3.86. On their own k-mesh, these sums have 0.49 states per eV and atom at the Fermi level.", "The resistivity times λ is 11.0 × 10⁻¹⁶ Ω m² along c, 11.5 along a and 25.7 along b, with a harmonic mean of 13.9."]}, "run_times": {"this_property": ["r²SCAN single point with band energies, 8 runs (10 atoms, 432 k-points): from 11 s (bands at 888 k-points) to 29 s (bands at 320 k-points) on 16 vCPUs, summing to 2.3 min.", "BoltzTraP2, band interpolation and Boltzmann transport, 4 runs (10 atoms): from 4 s (5 bands, 98 irreducible k-points) to 16 s (6 bands, 1,776 irreducible k-points) on 4 vCPUs (AMD EPYC), summing to 30 s.", "Together these used 39 vCPU-minutes."]}}